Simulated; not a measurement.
{"formula": "TiTaCo2Ir2Zn2", "space_group": "P-4m2", "property": "magnetic moments under pressure", "method": {"name": "r²SCAN, from cells of slightly less and more volume with the shape and atoms relaxed, at 0 K", "program": "dft", "known_error": "In our tests of r²SCAN on three strongly magnetic metals, the net moment's fall with pressure was within 12% of the measured one in two of them, but three times too small in YFe₂, and in 29 crystals whose d ln m/d ln V was 1 or more, another meta-GGA found no magnetic order in half, and typically differed by a factor of two in the rest."}, "notes": ["The values leave out spin–orbit coupling.", "The remaining notes are on the crystal's structure and ground state.", "r²SCAN puts the magnetic metals Cr, Fe and Co too low in energy beside many of their compounds, so one that has been made can seem unstable, most of all where that element is among its competing phases.", "r²SCAN can give a metal moments that are too large, or that the real one lacks, and can choose the wrong order."], "structure": {"cell": {"a": 4.266, "c": 6.027}, "sites": [["Ti", "1a", 0, 0, 0], ["Ta", "1c", 0.5, 0.5, 0.5], ["Co", "2g", 0, 0.5, 0.2464], ["Ir", "2g", 0, 0.5, 0.752], ["Zn", "1b", 0.5, 0.5, 0], ["Zn", "1d", 0, 0, 0.5]], "relaxed_in": "r²SCAN", "starting_structure": "a calculated one from the Open Quantum Materials Database"}, "values": {"log_moment_slope_with_log_volume": 1.75, "hydrostatic_bulk_modulus_GPa": 212}, "ground_state": {"method": "r²SCAN", "program": "dft", "energy_above_hull_meV_per_atom": 2, "magnetic_order": "antiferromagnetic"}, "notes_on_the_results": {"notes": ["With 2% less and more volume (steps of 0.02 in ln V), and the shape and atoms relaxed, in the same magnetic order, the pressure changes by +4.44 and −4.05 GPa, which is a bulk modulus of 212 GPa. Each 1% of volume changes a by 0.33% and c by 0.34%.", "The integral of the spin density's size, which is 0.46 μB per atom, changes by −3.54% when squeezed and by +3.48% when stretched, so d ln m/d ln V is 1.75."]}, "run_times": {"this_property": ["r²SCAN relaxation in a fixed cell, 8 runs (16 atoms, 392 k-points, spin-polarised): from 33 s to 3.2 min (both of those: 2 steps) on 16 vCPUs, summing to 12 min."]}}